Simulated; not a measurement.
{"formula": "TiNi", "space_group": "Pm-3m", "property": "relaxed structure and ground state", "method": {"name": "rVV10", "program": "VASP 6.6.1", "in_general": "The crystal is relaxed with density functional theory in VASP, a plane-wave PAW code, using rVV10, a nonlocal van der Waals functional, with spin. DFT starts from a learned potential's guess (PET-MAD or PET-OMat) where that lies near the starting structure, and from the starting structure too where the guess goes far. A few collinear magnetic orders are tried wherever a moment survives, and the relaxation keeps the starting symmetry unless such an order lowers it. All this is at 0 K, for perfectly ordered crystals, without zero-point energy, spin–orbit coupling or a Hubbard U. VASP gives the energies, forces and stresses, and our own optimiser moves the atoms and the cell, with the stress corrected for the finite cutoff."}, "values": {"volume_Å3_per_atom": 13.76, "density_g_per_cm3": 6.43, "formation_energy_eV_per_atom": -0.363, "band_gap_eV": 0.0, "magnetic_order": "none"}, "structure": {"cell": {"a": 3.019}, "sites": [["Ti", "1a", 0, 0, 0], ["Ni", "1b", 0.5, 0.5, 0.5]], "relaxed_in": "rVV10", "starting_structure": "a calculated one from the Materials Project", "before_relaxation": {"space_group": "Pm-3m", "cell": {"a": 2.988}, "sites": [["Ti", "1a", 0, 0, 0], ["Ni", "1b", 0.5, 0.5, 0.5]]}}, "notes_on_the_results": {"notes": ["Relaxed TiNi: space group Pm-3m, 2 atoms in the primitive cell, 13.76 Å³ per atom, 6.43 g/cm³", "Neighbours: Ti has 8 Ni at 2.61 Å and 6 Ti at 3.02 Å. Ni has 8 Ti at 2.61 Å and 6 Ni at 3.02 Å.", "Formation energy: −0.363 eV per atom, from hcp Ti (space group P6_3/mmc) and ferromagnetic fcc Ni (space group Fm-3m).", "Magnetism: no moments. No lower state came from starting with parallel or opposed spins.", "Band gap (rVV10): none, so it is a metal. The density of states at the Fermi level, averaged over about 0.1 eV, is 1.41 per eV per atom."]}, "run_times": {"this_calculation": ["VASP, rVV10 single point, 13 runs (light settings): from 13 s (2 atoms, 2,048 k-points) to 1.9 min (4 atoms, 1,024 k-points, spin-polarised) on 16 vCPUs, summing to 9.8 min.", "The learned potential PET-OMat, finite-difference Hessian to precondition DFT's relaxation, 2 runs (2 atoms): 7 to 9 s each on 4 vCPUs (AMD EPYC).", "VASP, rVV10 relaxation, 2 runs (2 atoms, 3 steps): 31 s (4,000 k-points) and 84 s (13×13×13 k-mesh) on 16 vCPUs (AMD EPYC).", "VASP, rVV10 single point with band energies (2 atoms, 1,458 k-points, bands at 140 k-points): 31 s on 16 vCPUs (AMD EPYC).", "Together these used 3.3 vCPU-hours."]}}